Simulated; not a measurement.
{"formula": "BaEuI2Br2", "space_group": "P2/c", "property": "refractive index and optical absorption", "method": {"name": "r²SCAN+rVV10 by independent particles, moved to HSE06's gap, without excitons, local fields, phonons or spin–orbit coupling", "program": "dft", "known_error": "We have no test on magnets, and in our tests on 54 other crystals with direct gaps over 1.2 eV, it missed the refractive index measured below the gap by 3% on average."}, "notes": ["Spin–orbit coupling, which is left out, narrows the band gap by an estimated 0.29 eV, and may move the onsets by as much.", "The onsets share the error of HSE06's gap. In our tests on three rock-salt chalcogenides of divalent europium, HSE06's gap was 1 to 1.5 eV narrower than the measured one, and we have no test on its other compounds.", "The remaining notes are on the crystal's structure and ground state.", "r²SCAN can make the volume of a compound of divalent Eu 5% too small.", "r²SCAN puts europium's filled 4f states too high, so the real gap may be much wider than r²SCAN's.", "With spin–orbit coupling a gap in r²SCAN+rVV10 is usually too narrow, so it needn't be nearer the real one than the gap without.", "r²SCAN+rVV10 can choose the wrong magnetic order, or give one to a crystal that really has none."], "caution": "Some of these results are doubtful; see the notes after them.", "values": {"refractive_index_at_long_wavelengths": 1.81, "electronic_permittivity": 3.29, "refractive_index_at_589_nm": 1.85, "refractive_index_at_589_nm_by_polarisation": {"at 40° from c": 1.83, "along b": 1.85, "at 47° from a": 1.87}, "birefringence_at_long_wavelengths": 0.037, "birefringence_at_589_nm": 0.041, "abbe_number": 30, "onset_of_direct_absorption_at_1_per_μm_eV": 3.79, "onset_above_band_gap_eV": 0.11, "onset_of_direct_absorption_at_10_per_μm_eV": 6.48, "direct_absorption_at_589_nm_per_μm": 0, "efficiency_of_an_ideal_solar_cell_0.5_μm_thick_by_direct_absorption_percent": 0.3}, "structure": {"cell": {"a": 7.688, "b": 8.022, "c": 7.946, "beta": 97.09}, "sites": [["Ba", "2e", 0, 0.25, 0.25], ["Eu", "2f", 0.5, 0.6602, 0.25], ["I", "4g", 0.2527, 0.055, 0.5846], ["Br", "4g", 0.2481, 0.4541, 0.9914]], "relaxed_in": "r²SCAN+rVV10", "starting_structure": "a calculated one, made by putting other elements into a structure from the Materials Project or the Crystallography Open Database and relaxing it with the learned potential PET-OMat"}, "ground_state": {"method": "r²SCAN+rVV10", "program": "dft", "energy_above_hull_meV_per_atom": 94, "magnetic_order": "ferromagnetic", "kind_of_order_is_decided_in_this_method": false}, "notes_on_the_results": {"notes": ["Every transition is moved up by 2.05 eV, which makes the least direct gap 3.68 eV, as in HSE06. That is also its band gap.", "The transition across r²SCAN+rVV10's least direct gap, at Γ, is weak: its Kane energy 2|p|²/m is 0.04 eV, as a mean over polarisations. That is summed over the 3 transitions within about 0.03 eV of the lowest. The first transition at that point whose mean Kane energy is 1 eV or more lies 2.42 eV higher.", "The polarisations' onsets lie close together: their spread, from where one reaches 1 per μm to where all do, is 0.04 eV.", "Up to 11 eV, the mean ε₂, smoothed by 0.1 eV, has peaks of 0.72 at 4.1 eV and 5.6 at 9.3 eV.", "The shift exceeds the gap that it corrects, so the strength of the absorption near the edge is uncertain. Where that absorption is strong, the index is uncertain too, even at long wavelengths. In a magnet one shift for all transitions is crude, and those within an ion's own shell, which colour many such crystals, are missing. If p, d or f levels of I form a band edge, spin–orbit coupling mixes them, which can brighten a weak or forbidden transition, though not one that parity forbids. r²SCAN+rVV10 misplaces the f levels of Eu, so the transitions from or to them are unreliable.", "The remaining notes are on the crystal's structure and ground state.", "The magnetic order is undecided, since the lowest states are too close to rank with confidence.", "The gap depends on the order: in r²SCAN+rVV10 and on the same k-points, another state, with opposed spins and no net moment, has a gap that is 0.05 eV wider."]}, "run_times": {"this_property": ["HSE06 single point with band energies (12 atoms, 3×3×3 k-mesh, bands at 8 k-points, spin-polarised): 91 s on 16 vCPUs (Intel Xeon).", "r²SCAN+rVV10 single point with independent-particle optics (12 atoms, 96 k-points, 48-point k-mesh for the optics, 197 bands, k·p interpolation between the k-points, spin-polarised): 47 s on 16 vCPUs (AMD EPYC).", "r²SCAN+rVV10 single point with independent-particle optics (12 atoms, 96 k-points, 1 k-point for the optics, 61 empty bands, spin-polarised): 1.8 min on 16 vCPUs (Intel Xeon).", "Together these used 66 vCPU-minutes."]}}